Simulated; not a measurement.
{"material": "amorphous SiO₂/largely crystalline HfO₂ with an oxide layer of 75% Sc and 25% Sm", "family": "dipole layers between amorphous silica and largely crystalline hafnia", "design": {"dopant": "Sm", "codopant": "Sc", "share": 75}, "added_cations_1e14_per_cm2": {"Sc": 5.44, "Sm": 1.81}, "method": "Learned potentials made this structure. NEP89 quenched the two films, and PET-MAD relaxed them, and then, with every mass set to 25 u, melted the middle of the stack at 5000 K, held it at 3200 K for 4.5 ps, cooled it to 1400 K in 9 ps and then to 100 K, and relaxed it. r²SCAN in our DFT code at 500 eV (PAW, Γ point, dipole correction) then relaxed it for up to 12 steps, towards 0.12 eV/Å. Atoms tagged 0 stayed where the potentials put them, and those tagged 2 moved as one body. The undoped stacks' and crystalline oxides' values were calculated beforehand in our DFT code, with the same PAW files. A threshold shift is the vacuum step of a blank, which is the same stack with a layer of HfO₂, less this stack's. The learned potential is poor for open 4f shells, so it melted Y in place of Sm, and only the DFT relaxation tells the two apart. There Sm is trivalent, with its 4f electrons held in the core, so their levels are left out of the gap.", "check_against_measurements": "This method missed its check: for six elements, differences between mean shifts were 0.32 V off, where 0.25 was allowed and predicting no change gives 0.44. That supports a large change's direction, and not its size. The other quantities are unchecked. Measured with Sc alone, in other stacks: −0.05 V for a whole film of its oxide, with fixed charge taken out (Adachi et al., ECS Transactions 11(4), 157, 2007). No measured shift was compared for Sm.", "limits": "There is no silicon channel, gate metal or fixed charge, and the layer was put at the interface by hand. The potentials have no explicit long-range electrostatics. PET-MAD's energies favour large dipoles more than r²SCAN's do, so it probably exaggerates differences between layers. The slab's free faces can set its gap. The melt's height is fixed by an assumed volume for each oxide, which the added thickness mostly repeats.", "note": "This is one small glass. Its step scatters from glass to glass by 0.6 to 1.2 V, depending on the layer, so only the mean of many is a prediction. A state's shares are as our DFT code divides it among the atoms, and another division would give other shares.", "caution": "Some of these results are doubtful; see the notes after them.", "zero_of_the_shifts": "The blank only adds HfO₂ to HfO₂, which should shift nothing, yet its vacuum step lies 0.26 ± 0.05 V from that of the stack with no layer, for an unknown cause. So the zero of these shifts is unsure by about that much, and those from the blank were mostly more negative than the measured ones. This layer's mean shift is negative from the blank and positive from the stack with no layer, so the calculation doesn't show which way it moves a threshold.", "threshold_shift_of_all_cells_V": {"mean": -0.193, "standard_error": 0.064, "cells": 128, "mean_from_the_stack_with_no_layer": 0.072}, "r2SCAN": {"vacuum_step_hafnia_less_silica_eV": -1.618, "slab_gap_eV": 4.079, "highest_filled_state_shares": {"O": 0.94, "Si": 0.01, "Hf": 0.01, "Sm": 0.01, "Sc": 0.04}, "lowest_empty_state_shares": {"O": 0.45, "Si": 0.0, "Hf": 0.54, "Sm": 0.0, "Sc": 0.02}, "threshold_shift_V": 0.328, "largest_force_left_eV_per_angstrom": 0.096, "dopants": {"Sc": {"effective_coordination_number": 4.79, "oxygen_bond_angstrom": 2.07, "share_of_its_oxygens_on_Si": 0.46, "share_of_its_oxygens_on_Hf": 0.54}, "Sm": {"effective_coordination_number": 5.05, "oxygen_bond_angstrom": 2.353, "share_of_its_oxygens_on_Si": 0.45, "share_of_its_oxygens_on_Hf": 0.36}}, "Si_O_Si_bridges": 42, "oxygens_on_one_Si": 12, "O_O_bonds": 0}, "structure_from_the_learned_potentials": {"cell_angstrom": [10.5, 10.5, 29.0], "elements": "O O O Si O Si Si Si Si O O O Si O O Si O O Si O Si O O Si O Si O Si O Si O O O O O Si O O Si O Si O O O O O O Si O O O O O O O Si O Si Si Si Si O Si O O O O O Si O O O O Hf O Hf Hf O O O O O O O O O Hf Hf O O O Hf O Hf O O O O Hf O Hf O O O Hf O Hf Hf O O O O Hf Hf Hf O Hf Hf O Hf O O O Hf Hf Hf O O O Hf O Hf O O O O O O O O Hf O O O O O Sm Sm Sc O Sc O O O Sc O Sc O O Sc Sc O O O", "tags": "10100111100101111100001100001000111111010101001000010001111010110101010022122122122221112121112222212211211121221221111211112212122111212111122211111111111111111111", "positions_angstrom": [[2.301, 4.568, 10.578], [8.64, 5.703, 7.654], [2.347, 9.819, 9.298], [5.654, 4.928, 6.844], [6.681, 10.021, 8.953], [6.039, 0.975, 9.254], [2.229, 3.809, 12.0], [1.126, 7.518, 11.699], [1.273, 4.611, 9.288], [6.353, 4.644, 8.29], [8.553, 8.902, 7.536], [2.672, 2.168, 11.864], [1.719, 0.686, 8.635], [8.113, 3.241, 12.259], [8.86, 9.412, 12.789], [2.338, 9.585, 13.638], [4.768, 0.726, 10.27], [0.192, 0.52, 11.853], [2.967, 1.622, 6.066], [2.766, 3.223, 5.755], [8.082, 9.222, 9.033], [2.188, 3.916, 8.124], [7.426, 7.959, 9.9], [1.147, 1.724, 11.405], [8.873, 7.211, 5.507], [7.969, 4.474, 8.501], [9.904, 9.843, 5.495], [2.728, 4.519, 6.708], [8.39, 5.857, 12.924], [0.227, 0.651, 6.036], [0.451, 7.987, 6.876], [4.494, 1.259, 5.572], [5.586, 3.574, 11.38], [9.004, 10.11, 10.03], [7.924, 4.435, 10.137], [3.048, 8.334, 9.454], [1.233, 1.67, 9.802], [6.01, 6.722, 11.625], [8.563, 2.838, 6.113], [3.243, 10.081, 12.304], [8.208, 5.837, 6.083], [7.111, 1.917, 10.046], [2.876, 1.287, 7.66], [5.392, 1.07, 12.926], [8.455, 3.114, 7.726], [5.592, 3.574, 5.979], [0.514, 6.066, 11.984], [9.53, 8.482, 6.322], [0.432, 0.506, 7.651], [6.58, 5.996, 6.036], [1.726, 0.815, 5.374], [2.418, 7.56, 10.731], [4.114, 5.325, 6.97], [0.811, 6.047, 8.662], [7.326, 1.817, 5.697], [9.724, 9.743, 11.455], [5.822, 9.342, 11.776], [4.71, 0.123, 11.807], [5.973, 8.06, 10.7], [1.43, 6.865, 7.41], [7.078, 3.24, 10.979], [1.761, 5.754, 6.259], [6.788, 6.328, 13.012], [10.35, 4.07, 9.766], [8.563, 4.352, 5.427], [1.359, 8.367, 13.081], [5.712, 1.647, 7.811], [4.662, 8.222, 9.734], [5.797, 2.002, 6.24], [10.484, 8.409, 10.958], [2.737, 7.598, 8.041], [9.898, 2.016, 5.732], [8.306, 2.995, 21.813], [9.78, 9.994, 23.198], [1.719, 8.156, 19.976], [9.782, 2.994, 23.198], [1.942, 8.244, 22.094], [7.554, 10.055, 18.15], [0.576, 4.742, 23.565], [3.056, 6.494, 21.81], [8.587, 1.74, 14.472], [5.776, 6.496, 21.616], [8.634, 1.245, 23.626], [3.383, 4.744, 23.624], [8.304, 6.497, 21.814], [1.474, 4.787, 19.942], [5.64, 3.036, 19.483], [2.963, 1.454, 18.165], [0.575, 8.245, 23.568], [4.393, 4.746, 19.875], [5.775, 9.994, 21.617], [6.069, 9.965, 19.528], [8.468, 4.524, 15.947], [0.493, 6.651, 19.296], [0.529, 2.993, 21.61], [5.824, 1.244, 23.573], [3.058, 2.994, 21.809], [8.635, 8.246, 23.626], [4.529, 2.993, 23.2], [3.648, 0.991, 16.387], [7.193, 1.245, 22.102], [3.382, 1.245, 23.623], [6.952, 7.674, 13.908], [6.949, 8.181, 20.037], [7.194, 4.745, 22.1], [1.441, 5.921, 17.642], [3.079, 4.78, 18.376], [0.745, 9.898, 19.422], [0.526, 9.993, 21.611], [6.942, 4.662, 19.8], [0.527, 6.495, 21.611], [8.636, 4.747, 23.625], [5.532, 6.683, 19.277], [7.191, 8.246, 22.103], [1.945, 4.742, 22.094], [1.841, 1.286, 19.982], [7.742, 3.62, 14.308], [10.448, 1.47, 15.131], [9.345, 3.37, 18.529], [4.526, 9.994, 23.201], [8.611, 8.615, 15.716], [4.292, 3.194, 17.818], [1.709, 3.056, 18.004], [10.491, 5.071, 16.311], [1.944, 1.245, 22.094], [9.78, 6.495, 23.197], [9.966, 8.462, 18.815], [5.824, 4.744, 23.57], [6.868, 2.703, 17.749], [4.527, 6.493, 23.2], [5.779, 2.993, 21.616], [8.454, 1.388, 18.258], [9.459, 6.042, 18.034], [4.843, 8.664, 18.675], [3.382, 8.244, 23.622], [2.1, 10.103, 17.968], [0.575, 1.245, 23.565], [7.069, 1.386, 20.0], [9.858, 0.946, 16.9], [9.89, 1.027, 19.609], [0.443, 2.863, 19.556], [3.054, 9.994, 21.81], [8.304, 9.995, 21.814], [5.823, 8.244, 23.575], [5.913, 10.352, 15.883], [1.359, 0.239, 14.296], [6.947, 9.944, 14.02], [3.977, 9.28, 16.638], [9.64, 4.691, 11.53], [3.336, 8.936, 14.701], [7.868, 4.777, 17.963], [4.684, 1.064, 19.162], [4.134, 6.328, 17.849], [6.895, 6.592, 17.831], [9.168, 7.619, 14.117], [6.012, 2.806, 14.825], [5.489, 1.74, 16.375], [10.439, 6.419, 15.027], [3.136, 4.326, 13.179], [8.303, 8.144, 17.586], [4.843, 3.278, 13.138], [0.45, 3.345, 15.376], [6.155, 4.975, 13.674], [0.609, 3.19, 12.124]]}, "structure_after_r2SCAN": {"cell_angstrom": [10.5, 10.5, 29.0], "elements": "O O O Si O Si Si Si Si O O O Si O O Si O O Si O Si O O Si O Si O Si O Si O O O O O Si O O Si O Si O O O O O O Si O O O O O O O Si O Si Si Si Si O Si O O O O O Si O O O O Hf O Hf Hf O O O O O O O O O Hf Hf O O O Hf O Hf O O O O Hf O Hf O O O Hf O Hf Hf O O O O Hf Hf Hf O Hf Hf O Hf O O O Hf Hf Hf O O O Hf O Hf O O O O O O O O Hf O O O O O Sm Sm Sc O Sc O O O Sc O Sc O O Sc Sc O O O", "tags": "10100111100101111100001100001000111111010101001000010001111010110101010022122122122221112121112222212211211121221221111211112212122111212111122211111111111111111111", "positions_angstrom": [[2.321, 4.562, 10.578], [8.64, 5.703, 7.654], [2.39, 9.828, 9.285], [5.654, 4.928, 6.844], [6.681, 10.021, 8.953], [6.06, 0.979, 9.236], [2.311, 3.761, 11.976], [1.2, 7.527, 11.58], [1.292, 4.616, 9.284], [6.353, 4.644, 8.29], [8.553, 8.902, 7.536], [2.716, 2.123, 11.812], [1.719, 0.686, 8.635], [8.205, 3.161, 12.201], [9.018, 9.241, 12.679], [2.487, 9.467, 13.513], [4.798, 0.732, 10.246], [0.201, 0.54, 11.878], [2.967, 1.622, 6.066], [2.766, 3.223, 5.755], [8.082, 9.222, 9.033], [2.188, 3.916, 8.124], [7.462, 7.942, 9.886], [1.174, 1.719, 11.39], [8.873, 7.211, 5.507], [7.969, 4.474, 8.501], [9.904, 9.843, 5.495], [2.728, 4.519, 6.708], [8.45, 5.818, 12.779], [0.227, 0.651, 6.036], [0.451, 7.987, 6.876], [4.494, 1.259, 5.572], [5.647, 3.52, 11.392], [9.012, 10.12, 10.015], [7.939, 4.429, 10.131], [3.104, 8.345, 9.424], [1.21, 1.657, 9.794], [6.031, 6.677, 11.602], [8.563, 2.838, 6.113], [3.3, 10.011, 12.161], [8.208, 5.837, 6.083], [7.16, 1.896, 10.016], [2.876, 1.287, 7.66], [5.414, 1.024, 12.894], [8.455, 3.114, 7.726], [5.592, 3.574, 5.979], [0.475, 6.135, 11.854], [9.53, 8.482, 6.322], [0.432, 0.506, 7.651], [6.58, 5.996, 6.036], [1.726, 0.815, 5.374], [2.54, 7.51, 10.693], [4.114, 5.325, 6.97], [0.811, 6.047, 8.662], [7.326, 1.817, 5.697], [9.826, 9.723, 11.368], [5.887, 9.316, 11.725], [4.767, 0.089, 11.753], [6.005, 8.015, 10.673], [1.43, 6.865, 7.41], [7.132, 3.205, 10.958], [1.761, 5.754, 6.259], [6.854, 6.251, 12.958], [10.375, 4.034, 9.729], [8.563, 4.352, 5.427], [1.414, 8.318, 12.996], [5.712, 1.647, 7.811], [4.722, 8.217, 9.68], [5.797, 2.002, 6.24], [10.696, 8.513, 10.764], [2.737, 7.598, 8.041], [9.898, 2.016, 5.732], [8.671, 2.868, 21.568], [10.145, 9.867, 22.952], [2.062, 8.035, 19.736], [10.147, 2.867, 22.952], [2.308, 8.117, 21.849], [7.933, 9.941, 17.952], [0.941, 4.615, 23.32], [3.421, 6.367, 21.565], [8.7, 1.582, 14.381], [6.142, 6.369, 21.371], [9.0, 1.118, 23.381], [3.749, 4.617, 23.379], [8.669, 6.37, 21.569], [1.854, 4.67, 19.695], [5.982, 2.924, 19.253], [3.25, 1.332, 17.885], [0.94, 8.118, 23.323], [4.751, 4.662, 19.604], [6.141, 9.867, 21.372], [6.428, 9.835, 19.29], [8.728, 4.4, 15.778], [0.842, 6.536, 19.053], [0.894, 2.866, 21.364], [6.189, 1.117, 23.328], [3.423, 2.867, 21.564], [9.0, 8.119, 23.381], [4.895, 2.866, 22.955], [3.885, 0.856, 16.122], [7.558, 1.118, 21.856], [3.748, 1.118, 23.378], [7.049, 7.57, 13.874], [7.349, 8.05, 19.778], [7.56, 4.618, 21.855], [1.748, 5.799, 17.385], [3.418, 4.684, 18.112], [1.06, 9.772, 19.199], [0.892, 9.866, 21.366], [7.304, 4.499, 19.613], [0.892, 6.368, 21.366], [9.001, 4.62, 23.38], [5.841, 6.581, 19.079], [7.556, 8.119, 21.858], [2.31, 4.616, 21.849], [2.207, 1.174, 19.735], [7.869, 3.471, 14.238], [10.629, 1.344, 14.914], [9.686, 3.259, 18.325], [4.892, 9.867, 22.956], [8.888, 8.452, 15.567], [4.599, 3.071, 17.605], [2.019, 2.948, 17.735], [10.768, 4.932, 16.098], [2.309, 1.118, 21.849], [10.145, 6.368, 22.952], [10.323, 8.335, 18.577], [6.19, 4.616, 23.325], [7.204, 2.603, 17.554], [4.893, 6.366, 22.955], [6.144, 2.866, 21.371], [8.795, 1.282, 18.066], [9.77, 5.932, 17.839], [5.113, 8.503, 18.66], [3.747, 8.117, 23.377], [2.394, 9.966, 17.747], [0.94, 1.118, 23.32], [7.391, 1.263, 19.776], [10.184, 0.829, 16.711], [10.238, 0.922, 19.402], [0.798, 2.755, 19.314], [3.42, 9.868, 21.565], [8.669, 9.868, 21.568], [6.188, 8.117, 23.33], [6.135, 10.12, 15.895], [1.582, 0.142, 14.197], [7.101, 9.869, 13.913], [4.185, 8.984, 16.503], [9.685, 4.669, 11.47], [3.539, 8.758, 14.47], [8.189, 4.657, 17.774], [5.08, 0.91, 18.729], [4.411, 6.286, 17.612], [7.18, 6.442, 17.63], [9.35, 7.467, 13.945], [6.165, 2.678, 14.78], [5.744, 1.529, 16.316], [10.658, 6.242, 14.795], [3.218, 4.258, 13.161], [8.614, 7.993, 17.43], [4.934, 3.205, 13.159], [0.661, 3.195, 15.151], [6.283, 4.88, 13.645], [0.674, 3.186, 12.114]]}, "notes_on_the_results": {"known_limit": "Where our DFT code holds a lanthanide's 4f shell in the core, it uses pslibrary's PAW files with an added f projector. That projector was set by agreement with VASP, so a repeat in VASP isn't wholly independent. "}, "run_times": ["melt and quench of 2 cells with the learned potential PET-MAD, 64 runs (164 atoms): 2,531 to 5,647 s each on 4 vCPUs (AMD EPYC, Intel Xeon).", "r²SCAN relaxation in our DFT code, 128 runs (164 atoms): 131 to 772 s each on 16 vCPUs (AMD EPYC, Intel Xeon).", "HSE06 single point in our DFT code, 4 runs (164 atoms): 539 to 1,003 s each on 16 vCPUs (AMD EPYC, Intel Xeon)."]}